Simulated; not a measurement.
{"subject": "A step of wet etching: the Si–N bond of Si(OH)₃–NH₂, attacked in water by F⁻, with 4 further water molecules", "context": "The cluster is a free molecule that stands for one site of silicon nitride, with no lattice to hold it. The etchant is met in ammonium fluoride and buffered HF. Clusters and etchants are crossed systematically, so this needn't be a workable etch, and one step's rate isn't a film's etch rate.", "cluster_smiles": "O[Si:1](O)(O)[NH2:2]", "etchant_smiles": "[F-:3]", "numbered_atoms": "1 is the centre, 2 leaves it, and 3 or an atom like it attacks. Protons on N, O, S and halogens are free to move, so the names are of the starting forms.", "total_charge": -1, "method": {"search": "A learned potential (OrbMol-v2), with a correction for the solvent that we fitted to DFT, searched at random for the complexes, intermediates and saddles, with protons passing directly or by way of the other molecules. It kept only paths on which the named etchant breaks the named bond, though a water may bind the centre too, and which leave the cluster's other bonds whole. So an attack by another of the molecules, on another bond or on a capping group may be faster. Most of that search ran on a quicker network that we taught to copy the potential, which then refined the lowest. All structures are closed shells, so no path by way of radicals, or of the solid's own electrons and holes, was searched.", "structures_and_vibrations": "B3LYP-D4 in PySCF, in a C-PCM continuum of water with SMD's radii (but at least 2 Å for metals), then converged the lowest candidates, followed each saddle downhill to both its ends by relaxations in short steps, and gave the vibrations, by differences of its forces. Its basis is def2-SVP on H to F, and def2-TZVP on heavier atoms without the main groups' f functions, with diffuse functions on N, chalcogens and halogens. Every structure, vibration and energy here is from DFT or beyond. ", "energies": "Final energies are single points by PySCF, in the def2-TZVPD basis with density fitting, in SMD's continuum of water at 25 °C, with SMD18's radii for Br and I and at least 2 Å for each metal. Elements past Kr have def2's scalar-relativistic core potentials, and there is no other relativity, no spin–orbit coupling and no counterpoise correction. The second continuum is C-PCM, with 1.2 times the van der Waals radii (1.32 Å for H, and at least 2.4 Å for metals) and no surface tensions. The values in a vacuum are on the same structures. There most ions with two or more negative charges don't bind their last electrons, which only the basis holds in. CCSD(T) is a composite estimate of its basis limit in a vacuum, with ωB97M-V's solvation energy added: Hartree–Fock in quadruple zeta, MP2's correlation extrapolated from triple and quadruple zeta (both by PySCF), and Psi4's DLPNO-CCSD(T) less its local MP2 in triple zeta, with its normal cut-offs, but for a tight one on pairs and looser ones on triples. The bases are jun-cc-pV(n+d)Z for H, B to F and Al to Cl, cc-pwCVnZ for the d block, and aug-cc-pwCVnZ less its highest diffuse shell for the heavier p block, with core potentials from Cu on. The d block's outer cores and the heavier p block's d shells are correlated, and other cores are frozen. On 14 small reactions of ours, the local approximation was 0.014 eV (0.6% of their mean size) from canonical CCSD(T) on average, and at most 0.04 eV (3%), and bound every complex a little too weakly.", "charges_and_bond_orders": "Charges, Wiberg's bond orders (both in intrinsic atomic orbitals) and frontier levels are ωB97M-V's in SMD. Atoms are numbered by their lines in that point's own structure, and angles are in degrees.", "free_energies": "A free energy adds to each method's energy the zero-point and thermal terms of a rigid rotor and harmonic oscillator, with Grimme's free-rotor entropy for soft modes, at 1 mol/L. Each state is the lowest arrangement that was found for it, with no symmetry number or entropy of conformers, so values are for one bond. Changes of conformer and of hydrogen bonds, the moves of protons away from an intermediate's centre or within the reactants' and products' complexes, and a metal's uptake of water are all taken to be fast.", "barriers_and_rates": "The barrier is the largest rise in free energy along the path, from the separate reactants, their complex, or any intermediate that is reached before that rise's top. B3LYP-D4, with estimated thermal terms, judges which minima off the path are so reached. But where such a minimum seemed deep enough to raise the barrier, and its way in lay within about 30 kJ/mol of that top, ωB97M-V at 25 °C settles it for all methods. Every method's barrier is along the path that is lowest by ωB97M-V, which needn't be its own lowest. Rates are Eyring's, with no tunnelling or recrossing. The continuum is that of pure water at 25 °C at every temperature, which is a rough stand-in for a hot or concentrated bath, and its own entropy is counted in the energy. Bringing molecules together costs a gas's entropy here, so a barrier from the separate reactants probably grows too fast with temperature, by roughly 15 kJ/mol in 100 K, and these rates give no reliable activation energy."}, "known_errors": "These calculations missed their check against measurements, in every method. On 31 measured rates of molecules in water, ωB97M-V's barriers are 13 kJ/mol (17%) off on average, which is over a hundredfold in rate. It orders 49 of 53 clearly different pairs of molecules' rates rightly, but its differences are about as far off as the measured ones are large. Against 19 etch rates of Si, Ge and their compounds, each taken as one site's barrier, it's 27 kJ/mol (30%) off, and orders only 16 of 21 clear pairs rightly, so it doesn't predict selectivities. Its 22 activation energies are 30 kJ/mol (51%) too low on average. No molecule tested an oxidation, fluoride's attack on Si, or any bond of Si or Ge but Si–O, and nothing tested HfO₂, ZrO₂, a low-k film or any III–V compound but AlN. For Si–N bonds, ωB97M-V's barriers are 38 kJ/mol (40%) too low on average against six etch rates of silicon nitride, and they wrongly make it faster than silica in dilute HF. In our own tests, three new searches in place of the one, with an earlier and less thorough way of following them up, moved 102 barriers by 4 kJ/mol (6%) on average, 13 of them by over 10, and by at most 26. Converging and vibrating the structures again in a triple-zeta basis on every atom moved 21 smaller cases' barriers by 1.2 kJ/mol (1.4%) on average, and by at most 4. The forces leave out the grid's response. Adding it, on a finer grid, moved 34 structures' free energies by 0.3 kJ/mol on average (0.4% of a typical barrier), and by at most 3.", "separate_reactants": {"about": "The zero of every level is the cluster alone at 1 mol/L, and the etchant together with its waters at 1 mol/L, each in the continuum. The etchant's waters are arranged as in a further search, for forms with fewer hydrogen bonds, whose softer vibrations lower the free energy. ", "cluster": {"centre": "Si2", "centre's_charge": 1.91, "centre's_neighbours": [{"atoms": "Si2–N1", "group": "NH₂, which leaves", "length_ang": 1.694, "bond_order": 0.83, "charge": -1.07, "hydrogen_bonds_accepted": 0}, {"atoms": "Si2–O3", "group": "OH", "length_ang": 1.649, "bond_order": 0.73, "charge": -0.92, "hydrogen_bonds_accepted": 0, "angle_from_the_leaving_atom": 118}, {"atoms": "Si2–O4", "group": "OH", "length_ang": 1.646, "bond_order": 0.74, "charge": -0.92, "hydrogen_bonds_accepted": 0, "angle_from_the_leaving_atom": 104}, {"atoms": "Si2–O5", "group": "OH", "length_ang": 1.644, "bond_order": 0.73, "charge": -0.92, "hydrogen_bonds_accepted": 0, "angle_from_the_leaving_atom": 111}], "highest_filled_eV": -10.012, "lowest_empty_eV": 0.642}, "etchant_with_its_waters": {"molecules": "F⁻ + 4 H₂O", "highest_filled_eV": -11.175, "imaginary_modes_counted_as_real_per_cm": ["52i", "10i"]}}, "mechanism": "associative: the centre takes a new group, and the bond breaks afterwards", "lowest_path_found": [{"point": "the reactants' complex", "molecules": "SiH₅NO₃ + F⁻ + 4 H₂O", "free_energy_at_25_C_kJ_per_mol": {"ωB97M-V": 28.5, "PBE0-D3(BJ)": 17.7, "r²SCAN-D4": 14.7, "LC-ωPBE-D3(BJ)": 31.9, "CCSD(T)": 32.2, "ωB97M-V in C-PCM": 18.6}, "energy_without_thermal_terms_by_ωB97M-V_kJ_per_mol": -60.4, "centre": "Si2", "centre's_charge": 1.9, "centre's_neighbours": [{"atoms": "Si2–N5", "group": "NH₂, which leaves", "length_ang": 1.728, "bond_order": 0.75, "charge": -1.04, "hydrogen_bonds_accepted": 1}, {"atoms": "Si2–O1", "group": "OH", "length_ang": 1.627, "bond_order": 0.78, "charge": -0.97, "hydrogen_bonds_accepted": 0, "angle_from_the_leaving_atom": 108}, {"atoms": "Si2–O3", "group": "OH", "length_ang": 1.652, "bond_order": 0.72, "charge": -0.92, "hydrogen_bonds_accepted": 0, "angle_from_the_leaving_atom": 115}, {"atoms": "Si2–O4", "group": "OH", "length_ang": 1.633, "bond_order": 0.77, "charge": -0.95, "hydrogen_bonds_accepted": 0, "angle_from_the_leaving_atom": 109}]}, {"point": "saddle 1", "what": "Between the two ends of its descents, Si2–F6 forms.", "unstable_mode_per_cm": "170i", "that_mode_mostly_changes": ["Si2–F6"], "free_energy_at_25_C_kJ_per_mol": {"ωB97M-V": 57.2, "PBE0-D3(BJ)": 59.6, "r²SCAN-D4": 51.2, "LC-ωPBE-D3(BJ)": 66.3, "CCSD(T)": 62.7, "ωB97M-V in C-PCM": 53.4}, "energy_without_thermal_terms_by_ωB97M-V_kJ_per_mol": -33.5, "centre": "Si2", "centre's_charge": 1.87, "centre's_neighbours": [{"atoms": "Si2–N5", "group": "NH₂, which leaves", "length_ang": 1.728, "bond_order": 0.76, "charge": -1.02, "hydrogen_bonds_accepted": 1}, {"atoms": "Si2–O1", "group": "OH", "length_ang": 1.673, "bond_order": 0.68, "charge": -0.89, "hydrogen_bonds_accepted": 1, "angle_from_the_leaving_atom": 118}, {"atoms": "Si2–O3", "group": "OH", "length_ang": 1.653, "bond_order": 0.75, "charge": -0.93, "hydrogen_bonds_accepted": 0, "angle_from_the_leaving_atom": 121}, {"atoms": "Si2–O4", "group": "OH", "length_ang": 1.682, "bond_order": 0.67, "charge": -0.94, "hydrogen_bonds_accepted": 0, "angle_from_the_leaving_atom": 97}, {"atoms": "Si2–F6", "group": "F", "length_ang": 2.233, "bond_order": 0.2, "charge": -0.67, "hydrogen_bonds_accepted": 2, "angle_from_the_leaving_atom": 81}]}, {"point": "intermediate 1", "what": "an adduct", "molecules": "SiH₅NO₃F⁻ + 4 H₂O", "free_energy_at_25_C_kJ_per_mol": {"ωB97M-V": 41.8, "PBE0-D3(BJ)": 43.3, "r²SCAN-D4": 35.4, "LC-ωPBE-D3(BJ)": 50.7, "CCSD(T)": 43.3, "ωB97M-V in C-PCM": 37.3}, "energy_without_thermal_terms_by_ωB97M-V_kJ_per_mol": -55.1, "centre": "Si2", "centre's_charge": 1.86, "centre's_neighbours": [{"atoms": "Si2–N5", "group": "NH₂, which leaves", "length_ang": 1.752, "bond_order": 0.72, "charge": -1.01, "hydrogen_bonds_accepted": 1}, {"atoms": "Si2–O1", "group": "OH", "length_ang": 1.743, "bond_order": 0.57, "charge": -0.92, "hydrogen_bonds_accepted": 1, "angle_from_the_leaving_atom": 91}, {"atoms": "Si2–O3", "group": "OH", "length_ang": 1.699, "bond_order": 0.66, "charge": -0.9, "hydrogen_bonds_accepted": 1, "angle_from_the_leaving_atom": 119}, {"atoms": "Si2–O4", "group": "OH", "length_ang": 1.687, "bond_order": 0.7, "charge": -0.93, "hydrogen_bonds_accepted": 0, "angle_from_the_leaving_atom": 124}, {"atoms": "Si2–F6", "group": "F", "length_ang": 1.802, "bond_order": 0.42, "charge": -0.65, "hydrogen_bonds_accepted": 1, "angle_from_the_leaving_atom": 88}]}, {"point": "saddle 2", "what": "Between the two ends of its descents, H14 moves from O8 to N5.", "unstable_mode_per_cm": "994i", "that_mode_mostly_changes": ["N5–H14", "O8–H14"], "free_energy_at_25_C_kJ_per_mol": {"ωB97M-V": 58.0, "PBE0-D3(BJ)": 50.5, "r²SCAN-D4": 40.2, "LC-ωPBE-D3(BJ)": 62.7, "CCSD(T)": 61.3, "ωB97M-V in C-PCM": 47.4}, "energy_without_thermal_terms_by_ωB97M-V_kJ_per_mol": -32.2, "centre": "Si2", "centre's_charge": 1.88, "centre's_neighbours": [{"atoms": "Si2–N5", "group": "NH₂, which leaves", "length_ang": 1.851, "bond_order": 0.55, "charge": -0.91, "hydrogen_bonds_accepted": 1}, {"atoms": "Si2–O1", "group": "OH", "length_ang": 1.69, "bond_order": 0.67, "charge": -0.89, "hydrogen_bonds_accepted": 1, "angle_from_the_leaving_atom": 90}, {"atoms": "Si2–O3", "group": "OH", "length_ang": 1.684, "bond_order": 0.69, "charge": -0.93, "hydrogen_bonds_accepted": 0, "angle_from_the_leaving_atom": 92}, {"atoms": "Si2–O4", "group": "OH", "length_ang": 1.69, "bond_order": 0.67, "charge": -0.89, "hydrogen_bonds_accepted": 1, "angle_from_the_leaving_atom": 90}, {"atoms": "Si2–F6", "group": "F", "length_ang": 1.76, "bond_order": 0.47, "charge": -0.67, "hydrogen_bonds_accepted": 0, "angle_from_the_leaving_atom": 178}], "other_changing_bonds": [{"atoms": "N5–H14", "length_ang": 1.321, "bond_order": 0.42}, {"atoms": "O8–H14", "length_ang": 1.202, "bond_order": 0.45}]}, {"point": "intermediate 2", "what": "an adduct", "molecules": "SiH₆NO₃F + OH⁻ + 3 H₂O", "free_energy_at_25_C_kJ_per_mol": {"ωB97M-V": 35.0, "PBE0-D3(BJ)": 30.8, "r²SCAN-D4": 20.7, "LC-ωPBE-D3(BJ)": 39.1, "CCSD(T)": 37.8, "ωB97M-V in C-PCM": 29.1}, "energy_without_thermal_terms_by_ωB97M-V_kJ_per_mol": -57.4, "centre": "Si2", "centre's_charge": 1.89, "centre's_neighbours": [{"atoms": "Si2–N5", "group": "NH₃, which leaves", "length_ang": 1.967, "bond_order": 0.42, "charge": -0.77, "hydrogen_bonds_accepted": 0}, {"atoms": "Si2–O1", "group": "OH", "length_ang": 1.688, "bond_order": 0.66, "charge": -0.9, "hydrogen_bonds_accepted": 1, "angle_from_the_leaving_atom": 86}, {"atoms": "Si2–O3", "group": "OH", "length_ang": 1.642, "bond_order": 0.77, "charge": -0.97, "hydrogen_bonds_accepted": 0, "angle_from_the_leaving_atom": 93}, {"atoms": "Si2–O4", "group": "OH", "length_ang": 1.679, "bond_order": 0.69, "charge": -0.93, "hydrogen_bonds_accepted": 0, "angle_from_the_leaving_atom": 85}, {"atoms": "Si2–F6", "group": "F", "length_ang": 1.716, "bond_order": 0.5, "charge": -0.65, "hydrogen_bonds_accepted": 0, "angle_from_the_leaving_atom": 175}]}, {"point": "saddle 3", "what": "Between the two ends of its descents, H13 moves from O4 to O8.", "unstable_mode_per_cm": "651i", "that_mode_mostly_changes": ["O8–H13", "O4–H13"], "free_energy_at_25_C_kJ_per_mol": {"ωB97M-V": 36.4, "PBE0-D3(BJ)": 31.9, "r²SCAN-D4": 19.2, "LC-ωPBE-D3(BJ)": 40.3, "CCSD(T)": 39.7, "ωB97M-V in C-PCM": 31.8}, "energy_without_thermal_terms_by_ωB97M-V_kJ_per_mol": -50.1, "centre": "Si2", "centre's_charge": 1.89, "centre's_neighbours": [{"atoms": "Si2–N5", "group": "NH₃, which leaves", "length_ang": 2.0, "bond_order": 0.39, "charge": -0.77, "hydrogen_bonds_accepted": 0}, {"atoms": "Si2–O1", "group": "OH", "length_ang": 1.689, "bond_order": 0.66, "charge": -0.91, "hydrogen_bonds_accepted": 1, "angle_from_the_leaving_atom": 85}, {"atoms": "Si2–O3", "group": "OH", "length_ang": 1.679, "bond_order": 0.7, "charge": -0.93, "hydrogen_bonds_accepted": 0, "angle_from_the_leaving_atom": 85}, {"atoms": "Si2–O4", "group": "OH", "length_ang": 1.628, "bond_order": 0.8, "charge": -1.0, "hydrogen_bonds_accepted": 1, "angle_from_the_leaving_atom": 91}, {"atoms": "Si2–F6", "group": "F", "length_ang": 1.721, "bond_order": 0.5, "charge": -0.65, "hydrogen_bonds_accepted": 0, "angle_from_the_leaving_atom": 173}], "other_changing_bonds": [{"atoms": "O4–H13", "length_ang": 1.161, "bond_order": 0.47}, {"atoms": "O8–H13", "length_ang": 1.269, "bond_order": 0.38}]}, {"point": "intermediate 3", "what": "an adduct", "molecules": "SiH₅NO₃F⁻ + 4 H₂O", "free_energy_at_25_C_kJ_per_mol": {"ωB97M-V": 22.0, "PBE0-D3(BJ)": 20.5, "r²SCAN-D4": 10.9, "LC-ωPBE-D3(BJ)": 25.5, "CCSD(T)": 23.3, "ωB97M-V in C-PCM": 21.8}, "energy_without_thermal_terms_by_ωB97M-V_kJ_per_mol": -63.5, "centre": "Si2", "centre's_charge": 1.86, "centre's_neighbours": [{"atoms": "Si2–N5", "group": "NH₃, which leaves", "length_ang": 2.013, "bond_order": 0.38, "charge": -0.76, "hydrogen_bonds_accepted": 0}, {"atoms": "Si2–O1", "group": "O", "length_ang": 1.611, "bond_order": 0.86, "charge": -1.04, "hydrogen_bonds_accepted": 3, "angle_from_the_leaving_atom": 91}, {"atoms": "Si2–O3", "group": "OH", "length_ang": 1.696, "bond_order": 0.65, "charge": -0.9, "hydrogen_bonds_accepted": 1, "angle_from_the_leaving_atom": 84}, {"atoms": "Si2–O4", "group": "OH", "length_ang": 1.685, "bond_order": 0.69, "charge": -0.93, "hydrogen_bonds_accepted": 0, "angle_from_the_leaving_atom": 84}, {"atoms": "Si2–F6", "group": "F", "length_ang": 1.733, "bond_order": 0.49, "charge": -0.66, "hydrogen_bonds_accepted": 0, "angle_from_the_leaving_atom": 172}]}, {"point": "saddle 4", "what": "Between the two ends of its descents, Si2–N5 breaks.", "unstable_mode_per_cm": "158i", "that_mode_mostly_changes": ["Si2–N5"], "free_energy_at_25_C_kJ_per_mol": {"ωB97M-V": 28.0, "PBE0-D3(BJ)": 29.8, "r²SCAN-D4": 19.5, "LC-ωPBE-D3(BJ)": 37.0, "CCSD(T)": 29.4, "ωB97M-V in C-PCM": 25.3}, "energy_without_thermal_terms_by_ωB97M-V_kJ_per_mol": -50.1, "centre": "Si2", "centre's_charge": 1.89, "centre's_neighbours": [{"atoms": "Si2–N5", "group": "NH₃, which leaves", "length_ang": 2.438, "bond_order": 0.2, "charge": -0.81, "hydrogen_bonds_accepted": 0}, {"atoms": "Si2–O1", "group": "O", "length_ang": 1.592, "bond_order": 0.91, "charge": -1.04, "hydrogen_bonds_accepted": 3, "angle_from_the_leaving_atom": 85}, {"atoms": "Si2–O3", "group": "OH", "length_ang": 1.677, "bond_order": 0.68, "charge": -0.9, "hydrogen_bonds_accepted": 1, "angle_from_the_leaving_atom": 79}, {"atoms": "Si2–O4", "group": "OH", "length_ang": 1.662, "bond_order": 0.71, "charge": -0.92, "hydrogen_bonds_accepted": 0, "angle_from_the_leaving_atom": 84}, {"atoms": "Si2–F6", "group": "F", "length_ang": 1.674, "bond_order": 0.54, "charge": -0.64, "hydrogen_bonds_accepted": 0, "angle_from_the_leaving_atom": 172}], "other_imaginary_modes_counted_as_real_per_cm": ["34i"]}, {"point": "the products' complex", "molecules": "SiH₂O₃F⁻ + NH₃ + 4 H₂O", "free_energy_at_25_C_kJ_per_mol": {"ωB97M-V": -11.2, "PBE0-D3(BJ)": -18.0, "r²SCAN-D4": -26.2, "LC-ωPBE-D3(BJ)": -4.5, "CCSD(T)": -12.5, "ωB97M-V in C-PCM": -19.5}, "energy_without_thermal_terms_by_ωB97M-V_kJ_per_mol": -84.3, "centre": "Si2", "centre's_charge": 1.92, "centre's_neighbours": [{"atoms": "Si2–N5", "group": "NH₃, which leaves", "length_ang": 3.666, "bond_order": 0, "charge": -0.82, "hydrogen_bonds_accepted": 1}, {"atoms": "Si2–O1", "group": "O", "length_ang": 1.588, "bond_order": 0.92, "charge": -1.05, "hydrogen_bonds_accepted": 3}, {"atoms": "Si2–O3", "group": "OH", "length_ang": 1.643, "bond_order": 0.74, "charge": -0.95, "hydrogen_bonds_accepted": 0}, {"atoms": "Si2–O4", "group": "OH", "length_ang": 1.629, "bond_order": 0.78, "charge": -0.97, "hydrogen_bonds_accepted": 0}, {"atoms": "Si2–F6", "group": "F", "length_ang": 1.644, "bond_order": 0.57, "charge": -0.62, "hydrogen_bonds_accepted": 0}]}], "barrier": {"at_25_C_kJ_per_mol": {"ωB97M-V": 58.0, "PBE0-D3(BJ)": 59.6, "r²SCAN-D4": 51.2, "LC-ωPBE-D3(BJ)": 66.3, "CCSD(T)": 62.7, "ωB97M-V in C-PCM": 53.4}, "range_over_the_methods_kJ_per_mol": 15.1, "that_range_as_percent_of_ωB97M-V's_barrier": 26, "by_ωB97M-V_it_runs": "from the separate reactants to saddle 2", "its_parts_by_ωB97M-V_kJ_per_mol": {"energy_in_a_vacuum": -104.9, "the_continuum": 72.7, "zero_point_energy": 17.9, "thermal_enthalpy": -13.2, "minus_T_times_entropy": 85.4}, "the_same_rise_by_the_structures'_B3LYP-D4_kJ_per_mol": 64.4}, "rates": [{"celsius": 25, "barrier_by_ωB97M-V_kJ_per_mol": 58.0, "log10_of_the_rate_per_second_with_1_mol_per_L_of_etchant": {"ωB97M-V": 2.6, "PBE0-D3(BJ)": 2.4, "r²SCAN-D4": 3.8, "LC-ωPBE-D3(BJ)": 1.2, "CCSD(T)": 1.8, "ωB97M-V in C-PCM": 3.4}, "log10_of_the_dilute_rate_constant_from_the_separate_reactants_by_ωB97M-V_L_per_mol_s": 2.6}, {"celsius": 80, "barrier_by_ωB97M-V_kJ_per_mol": 72.7, "log10_of_the_rate_per_second_with_1_mol_per_L_of_etchant": {"ωB97M-V": 2.1, "PBE0-D3(BJ)": 2.1, "r²SCAN-D4": 3.3, "LC-ωPBE-D3(BJ)": 1.1, "CCSD(T)": 1.6, "ωB97M-V in C-PCM": 3.0}}], "another_path": {"mechanism": "associative: the centre takes a new group, and the bond breaks afterwards", "points": ["the reactants' complex", {"point": "saddle 5", "what": "Between the two ends of its descents, Si2–F6 forms.", "unstable_mode_per_cm": "148i", "that_mode_mostly_changes": ["Si2–F6"], "free_energy_at_25_C_kJ_per_mol": {"ωB97M-V": 63.8, "PBE0-D3(BJ)": 62.5, "r²SCAN-D4": 51.4, "LC-ωPBE-D3(BJ)": 69.2, "CCSD(T)": 70.3, "ωB97M-V in C-PCM": 65.7}, "energy_without_thermal_terms_by_ωB97M-V_kJ_per_mol": -26.5, "centre": "Si2", "centre's_charge": 1.85, "centre's_neighbours": [{"atoms": "Si2–N5", "group": "NH₃, which leaves", "length_ang": 1.889, "bond_order": 0.47, "charge": -0.78, "hydrogen_bonds_accepted": 0}, {"atoms": "Si2–O1", "group": "O", "length_ang": 1.575, "bond_order": 0.99, "charge": -1.08, "hydrogen_bonds_accepted": 2, "angle_from_the_leaving_atom": 102}, {"atoms": "Si2–O3", "group": "OH", "length_ang": 1.653, "bond_order": 0.72, "charge": -0.92, "hydrogen_bonds_accepted": 0, "angle_from_the_leaving_atom": 94}, {"atoms": "Si2–O4", "group": "OH", "length_ang": 1.653, "bond_order": 0.72, "charge": -0.93, "hydrogen_bonds_accepted": 0, "angle_from_the_leaving_atom": 94}, {"atoms": "Si2–F6", "group": "F", "length_ang": 2.376, "bond_order": 0.16, "charge": -0.69, "hydrogen_bonds_accepted": 2, "angle_from_the_leaving_atom": 166}]}, "intermediate 3", "saddle 4", "the products' complex"], "barrier_at_25_C_kJ_per_mol": {"ωB97M-V": 63.8, "PBE0-D3(BJ)": 62.5, "r²SCAN-D4": 51.4, "LC-ωPBE-D3(BJ)": 69.2, "CCSD(T)": 70.3, "ωB97M-V in C-PCM": 65.7}}, "net_reaction": {"about": "That bond's reaction with the neutral reagent, between separate molecules in the continuum with no explicit water, each at 1 mol/L but for water, which is pure. Against eight measured equilibria, ωB97M-V's net reactions are 28 kJ/mol (109%) too favourable for the four in which HF replaces a borate's OH, and 6 (47%) off on average for the rest. Against the NBS tables (Wagman et al., J. Phys. Chem. Ref. Data 11, Suppl. 2, 1982), ωB97M-V in SMD hydrates a lone HF 14 kJ/mol (43%) too weakly, and a water 4 kJ/mol (16%) too strongly, which by itself makes the side with HF too high.", "smiles": "F + N[Si](O)(O)O >> N + O[Si](O)(O)F", "free_energy_at_25_C_kJ_per_mol": {"ωB97M-V": -78.5, "PBE0-D3(BJ)": -75.1, "r²SCAN-D4": -83.5, "LC-ωPBE-D3(BJ)": -74.2, "CCSD(T)": -80.0, "ωB97M-V in C-PCM": -81.8}, "energy_without_thermal_terms_by_ωB97M-V_kJ_per_mol": -76.3}, "starts_in_the_search": 9325, "series": ["Si–NH₂, with NH₂ or OH on the centre, in which what changes is the number of OH groups on the centre", "Si(OH)₃ bound to N, in which what changes is the group that leaves", "M(OH)₃–NH₂, in which what changes is the element M", "Si(OH)₃–NH₂ with each etchant"], "structures_ang": {"the separate cluster": ["N -0.417 1.092 0.897", "Si 0.075 -0.104 -0.197", "O 1.586 -0.743 -0.027", "O -1.065 -1.280 -0.042", "O 0.206 0.508 -1.717", "H -0.840 0.843 1.788", "H 0.068 1.985 0.951", "H 1.810 -1.150 0.822", "H -0.874 -2.156 -0.409", "H -0.549 1.004 -2.066"], "the reactants' complex": ["O 0.492 -1.626 -1.209", "Si 0.845 -1.849 0.363", "O 1.435 -3.384 0.527", "O -0.435 -1.877 1.375", "N 1.935 -0.603 0.855", "F -0.598 0.457 -2.125", "O 0.225 2.772 -1.337", "O 0.541 1.862 1.262", "O -1.788 0.425 1.602", "O -2.894 0.508 -0.930", "H 0.075 -0.769 -1.549", "H 2.230 -3.614 0.025", "H -0.961 -1.035 1.487", "H 2.681 -0.366 0.198", "H 2.342 -0.694 1.788", "H 1.067 2.969 -1.773", "H -0.060 1.883 -1.697", "H 0.460 2.260 0.363", "H 1.055 1.028 1.110", "H -1.014 1.036 1.514", "H -2.243 0.474 0.726", "H -3.357 -0.318 -1.135", "H -2.035 0.461 -1.440"], "saddle 1": ["O -0.587 -1.210 0.496", "Si -0.233 0.300 1.124", "O 0.729 0.263 2.467", "O -1.723 0.638 1.828", "N -0.208 1.648 0.043", "F 1.652 -0.156 0.017", "O -2.671 -1.445 -1.286", "O 1.220 -0.339 -2.613", "O 3.473 -0.254 1.820", "O -1.388 0.817 -2.405", "H 0.183 -1.592 0.044", "H 1.680 0.065 2.353", "H -2.028 0.008 2.495", "H 0.701 1.932 -0.315", "H -0.731 2.465 0.358", "H -3.502 -1.240 -0.831", "H -1.979 -1.402 -0.583", "H 0.312 0.028 -2.672", "H 1.427 -0.278 -1.650", "H 3.731 -1.173 1.986", "H 2.909 -0.284 1.000", "H -1.029 1.161 -1.544", "H -1.936 0.050 -2.129"], "intermediate 1": ["O 1.446 0.965 -1.464", "Si 0.372 1.430 -0.172", "O 1.273 0.562 0.978", "O 0.760 3.063 -0.339", "N -0.979 0.653 -0.972", "F -0.767 1.883 1.149", "O -1.486 -1.799 0.224", "O 1.692 -1.693 -2.084", "O 1.225 -2.220 0.684", "O -2.103 -0.155 2.443", "H 2.358 1.257 -1.331", "H 0.939 0.674 1.880", "H 0.306 3.626 0.304", "H -1.899 1.047 -0.785", "H -1.300 -0.950 -0.283", "H -0.875 0.498 -1.974", "H -2.101 -2.307 -0.326", "H 1.587 -2.058 -1.181", "H 1.596 -0.721 -1.926", "H 1.354 -1.253 0.823", "H 0.253 -2.281 0.554", "H -1.992 -0.845 1.755", "H -1.661 0.624 2.045"], "saddle 2": ["O -0.102 1.687 0.843", "Si 1.356 1.106 0.217", "O 2.433 2.191 -0.489", "O 1.790 -0.524 0.326", "N 0.533 0.781 -1.409", "F 2.108 1.384 1.785", "O -1.712 -1.923 2.025", "O -1.400 -0.832 -1.574", "O -0.005 -2.607 -0.117", "O -2.527 0.350 0.560", "H 0.179 1.656 -1.806", "H 3.058 2.574 0.144", "H 2.303 -0.724 1.122", "H -0.479 -0.064 -1.494", "H -2.289 -0.104 -0.291", "H -2.073 -1.109 1.606", "H -1.089 -2.260 1.342", "H -1.675 -0.859 -2.502", "H -0.583 -2.103 -0.748", "H 0.705 -1.952 0.066", "H 1.218 0.441 -2.089", "H -0.022 1.994 1.758", "H -1.727 0.898 0.722"], "intermediate 2": ["O 0.089 -0.358 -2.445", "Si 0.798 0.744 -1.380", "O -0.156 1.650 -0.397", "O 2.468 0.771 -1.214", "N 0.853 -0.754 -0.107", "F 0.833 1.960 -2.591", "O -0.883 0.828 1.937", "O -2.321 -1.574 -1.592", "O 1.549 0.284 2.658", "O -2.170 -1.258 1.157", "H -0.085 0.019 -3.321", "H -0.447 1.324 0.527", "H 2.900 1.437 -1.768", "H 1.401 -1.535 -0.479", "H 1.280 -0.483 0.792", "H -1.397 1.486 2.425", "H -1.689 -0.427 1.520", "H -1.492 -1.169 -1.922", "H -0.078 -1.121 0.115", "H 2.077 1.087 2.546", "H 0.592 0.563 2.458", "H -2.266 -1.476 -0.613", "H -1.856 -2.000 1.693"], "saddle 3": ["O -0.283 2.135 0.701", "Si 1.109 1.181 0.616", "O 2.615 1.921 0.544", "O 0.956 -0.415 0.340", "N 1.035 1.570 -1.345", "F 1.195 1.045 2.329", "O -0.058 -2.127 2.191", "O -0.639 -1.261 -1.281", "O -1.560 -3.324 0.078", "O -2.337 0.798 -0.842", "H 1.089 2.572 -1.552", "H 3.047 1.987 1.407", "H 0.239 -0.810 -0.483", "H 0.173 1.221 -1.774", "H -1.750 1.345 -0.284", "H 0.361 -1.449 1.599", "H -0.632 -2.627 1.572", "H -1.241 -2.566 -0.506", "H -0.246 -1.397 -2.155", "H -2.517 -3.196 0.157", "H 1.812 1.122 -1.838", "H -0.605 2.255 1.606", "H -1.764 0.019 -1.079"], "intermediate 3": ["O -0.100 0.509 -0.719", "Si -0.596 0.759 0.794", "O 0.475 0.535 2.090", "O -2.231 0.958 1.152", "N -0.983 -1.202 1.030", "F -0.331 2.471 0.832", "O 2.470 -1.378 1.530", "O 0.784 2.457 -2.218", "O -1.746 -0.748 -2.358", "O 1.777 -1.256 -1.176", "H -1.341 -1.440 1.959", "H 0.898 1.360 2.369", "H -2.495 1.889 1.186", "H -0.145 -1.767 0.877", "H -1.679 -1.516 0.349", "H 1.818 -0.709 1.830", "H 2.302 -1.425 0.560", "H 0.751 3.266 -1.689", "H 0.433 1.735 -1.602", "H -1.307 -1.587 -2.557", "H -1.118 -0.275 -1.730", "H 1.036 -0.585 -1.011", "H 1.328 -2.052 -1.496"], "saddle 4": ["O 0.708 0.098 -0.443", "Si -0.587 0.981 -0.721", "O -2.094 0.247 -0.705", "O -0.580 2.606 -0.372", "N -0.978 0.747 1.674", "F -0.528 1.222 -2.377", "O 2.475 1.038 1.302", "O -2.193 -2.292 0.534", "O 0.592 -2.253 0.714", "O 2.393 -0.563 -2.365", "H 1.813 0.695 0.633", "H -2.487 0.164 -1.587", "H -0.614 2.835 0.565", "H -1.083 -0.257 1.831", "H -1.813 1.194 2.061", "H -0.182 1.050 2.240", "H 3.284 1.189 0.792", "H -1.220 -2.401 0.636", "H -2.264 -1.416 0.100", "H 0.645 -1.353 0.261", "H 1.029 -2.867 0.106", "H 1.722 -0.289 -1.669", "H 1.961 -0.378 -3.211"], "the products' complex": ["O -0.334 -0.035 0.149", "Si 0.941 0.060 1.090", "O 1.170 1.509 1.830", "O 2.362 -0.319 0.389", "N 2.142 -1.427 -2.038", "F 0.754 -1.008 2.325", "O -0.216 0.696 -2.418", "O -1.110 -2.445 -0.699", "O -1.154 2.609 2.761", "O -2.513 1.265 0.820", "H 1.404 -0.877 -2.490", "H 0.363 1.933 2.219", "H 2.315 -0.766 -0.530", "H 2.963 -1.397 -2.646", "H 1.822 -2.398 -2.017", "H -1.088 0.473 -2.775", "H -0.264 0.440 -1.453", "H -0.738 -2.523 -1.589", "H -0.809 -1.547 -0.380", "H -1.757 2.145 2.124", "H -1.396 2.265 3.634", "H -1.703 0.728 0.551", "H -3.155 0.616 1.144"], "saddle 5": ["O 0.215 0.231 0.934", "Si 0.349 1.162 -0.329", "O 1.673 1.037 -1.311", "O -1.003 1.823 -1.015", "N 0.914 2.798 0.428", "F -0.328 -0.586 -1.789", "O -2.583 -1.583 -0.842", "O 1.225 -2.659 -1.270", "O -2.071 -0.717 1.790", "O 1.804 -1.810 1.357", "H 1.053 3.542 -0.267", "H 1.576 0.301 -1.936", "H -1.442 1.185 -1.601", "H 1.803 2.694 0.931", "H 0.235 3.154 1.110", "H -1.743 -1.229 -1.232", "H -2.520 -1.320 0.102", "H 0.628 -1.901 -1.496", "H 1.484 -2.470 -0.342", "H -2.621 0.034 2.057", "H -1.203 -0.310 1.477", "H 1.193 -1.019 1.220", "H 1.364 -2.356 2.025"]}, "run_times": ["search by a learned potential (OrbMol-v2) plus a model of solvation, 2 runs (13 to 23 atoms): 417 to 1,448 s each on 16 vCPUs (AMD EPYC).", "convergence of saddles, with the descents to their ends, by B3LYP-D4 in C-PCM water, in PySCF, 5 runs (23 atoms): 278 to 529 s each on 8 vCPUs (AMD EPYC, Intel Xeon).", "relaxation of the lowest candidates by B3LYP-D4 in C-PCM water, in PySCF, 5 runs (23 atoms): 234 to 280 s each on 8 vCPUs (AMD EPYC, Intel Xeon).", "vibrations by B3LYP-D4 in C-PCM water, in PySCF, 10 runs (23 atoms): 461 to 671 s each on 16 vCPUs (AMD EPYC, Intel Xeon).", "search by a learned potential (OrbMol-v2) plus a model of solvation, 4 runs (2 to 10 atoms): 11 to 237 s each on 4 vCPUs (AMD EPYC).", "relaxation of the lowest candidates by B3LYP-D4 in C-PCM water, in PySCF, 5 runs (2 to 13 atoms): 12 to 125 s each on 4 vCPUs (AMD EPYC, Intel Xeon).", "vibrations by B3LYP-D4 in C-PCM water, in PySCF, 5 runs (2 to 13 atoms): 7 to 176 s each on 4 vCPUs (AMD EPYC).", "def2-TZVPD single points in PySCF, in four functionals in SMD water, and in ωB97M-V also in C-PCM and a vacuum, 15 runs (2 to 23 atoms): 11 to 1,017 s each on 4 vCPUs (AMD EPYC, Intel Xeon)."]}